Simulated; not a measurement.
{"what": "Modifying a surface, as before an etch: added H, on bare Al(110)", "coverage": "24 H atoms in the cell, which is 26.7 per nm², or 3 for each (1×1) cell of the unreconstructed face", "series": "The coverage changes, through 1, 2, 4, 6, 8, 12, 16 and 24 in the cell.", "method": "Plane-wave PAW DFT in our DFT code, with a smooth cutoff centred on 570 eV, a shifted 3×4 mesh, a dipole correction, and Gaussian smearing of 0.2 eV, extrapolated to zero. Slabs and gases were relaxed in r²SCAN+rVV10. RPBE and rev-vdW-DF2 are single points on the r²SCAN+rVV10 structures and lattice, and of those only rev-vdW-DF2 has dispersion. The cell keeps the untreated lattice, so a modified layer can be strained. Energies have no zero-point, thermal or spin–orbit terms, and none is a barrier. Each slab's energy had a search for lower electronic states, spin-polarised ones included. Each gas is the lowest of a few shapes, in each functional's own lowest spin, which needn't be the measured ground state.", "starting_surface": "Al₆₄, over 90.0 Å². The slab was cut from the bulk crystal, with 8 atomic layers. The lowest 3 are held at the bulk's places.", "search": "Basin hopping with short anneals, on the learned potentials PET-MAD-XS and PET-MAD-S (1.6), which have no spin, tried 20,697 structures, with the added atoms on the surface, in its bonds and beneath it. From the lowest, 200 more were tried on another learned potential. The lowest structures with other added elements were also tried here, first on a learned potential. The surface's own atoms could move, but none was added or lost. A structure didn't count if a molecule had come off (but for a hydride that hydrogen bonds hold), if two like added atoms had bonded, if one lay among the held atoms, or if it stood over 6 Å above the starting top. DFT calculated 20 of them and relaxed 10, with PET-MAD-S choosing the optimiser's steps. DFT ranked them without spin, apart from the few that had a search for lower states. The lowest in this cell needn't be the real surface's form, nor one that it can reach.", "known_errors": "This kind's check against measurements passed for structures, and missed for energies and levels. In r²SCAN+rVV10, 25 bond lengths of adatoms on metals, Si and Ge were off by a mean 1.3% (0.03 Å), and the commonest site was right in all 30 layers, though for I on Ni(100) the lowest structure was a rebuilt one, and not the measured overlayer. It overbound H, O, Cl and I on metals by a mean 12% of the bond to the free atom (0.41 eV in 14 cases, against a mark of 8%), and by 28% in the four with a halogen. On those 14, rev-vdW-DF2 erred by 12% and RPBE by 5%. They take the lowest calculated coverage, which can be below the measured one. In r²SCAN+rVV10, eight changes of a work function, ionisation energy or electron affinity were off by a mean 38% (0.51 eV, against a mark of 25%), and 11 of 12 measured signs were right. The largest error was 87% (2.6 eV), for O on diamond, where the search found a rebuilt layer that the real surface needn't have. Against nine measured enthalpies of reactions among main-group gases, the bare electronic energies were off by a mean 2% (0.16 eV) in r²SCAN+rVV10, 8% in RPBE, 5% in rev-vdW-DF2 and 2% in HSE06. Against four of tungsten's fluorides, which also lack spin–orbit coupling, r²SCAN+rVV10 overbound by a mean 7% (0.9 eV). Removal energies haven't been checked against measurements, and aren't etch rates. They can jump by several eV between coverages, with how well the hole heals. Of about 1,600 whose remaining atoms another calculation also reached, a fifth were over 10% lower with the rest in its lowest known form. RPBE's removal energies can be far below the others'. In one test each on Si, TiN and HfO₂, relaxing the slabs in RPBE at its own volume raised them by 1, 5 and 19% (up to 0.65 eV), which closed under a fifth of that difference. A second search, twice as hard and from another seed, ended over 0.05 eV a cell above or below the first in 3 of 78 plain overlayers, and in 33 of 76 rebuilt layers. Those 33 differed by a median 3% of the mean reaction energy (0.04 eV), and four by over 10%. On the same structures and one k-point, VASP differed from our DFT code by a mean 0.7% in both 173 reaction energies (0.01 eV) and 100 removal energies (0.03 eV). Lower structures can still have been missed. A rebuilt layer's shift of levels depends on the structure that its search ended in, which all the methods share. In 76 such layers a second search moved it by a mean 22% (0.24 eV) in r²SCAN+rVV10, and by up to 2 eV, with a change of sign. It moved 78 plain overlayers' shifts by a mean 4%, and seven of those by 0.05 to 0.5 eV.", "lowest_structure_in_r²SCAN+rVV10": "Back bonds broken in the cell: 40. Added atoms that lie beneath a neighbour: 10. Atoms other than H, N, O, S and halogens that lie over 1.2 Å from the starting places that they best match: 8 Al (up to 3.4 Å; 4 lifted by over 1.5 Å, and at most 2.5). With so many moved, another matching of the atoms could give far fewer broken and new bonds. New bonds among the surface's own atoms: 4 Al–Al.", "reaction_energies_eV (negative is downhill)": [{"reaction": "1/2 H₂(g) → H(surface)", "mean_from_the_starting_surface": {"r²SCAN+rVV10": -0.04, "RPBE": 0.1, "rev-vdW-DF2": -0.02}, "methods_on_its_sign": "they disagree", "mean_from_16_to_24_in_the_cell": {"r²SCAN+rVV10": -0.12, "RPBE": 0.02, "rev-vdW-DF2": -0.09}}, {"reaction": "H(g) → H(surface)", "mean_from_the_starting_surface": {"r²SCAN+rVV10": -2.37, "RPBE": -2.19, "rev-vdW-DF2": -2.45}, "methods_on_its_sign": "they agree"}], "taking_off_an_atom": {"about": "The energy to take one atom of the surface into the gas, alone or with ligands from within 5 Å. PET-MAD-S ranked up to 12 unlike atoms that have enough within that reach, mostly with only their own and the nearest others, and DFT relaxed what the easiest of those left behind. That had no further search, so each value is an upper bound on its reaction's energy in this cell. A lone atom was taken from a modified site. Bonds and moves are net changes, since a like atom can drop into the hole. Only these products were tried.", "from_this_surface": [{"leaves_as": "Al(g)", "its_unpaired_electrons_in_r²SCAN+rVV10": 1, "energy_eV": {"r²SCAN+rVV10": 3.62, "RPBE": 3.12, "rev-vdW-DF2": 3.27}, "methods_on_the_sign": "they agree", "bonds_cut": {"Al–Al": 2, "Al–H": 4}, "net_bonds_gained_by_the_rest": {"Al–H": -1}, "atoms_tried": 4, "largest_move_of_the_rest_Å": 1.84}, {"leaves_as": "AlH₃(g)", "its_unpaired_electrons_in_r²SCAN+rVV10": 0, "energy_eV": {"r²SCAN+rVV10": 2.11, "RPBE": 1.41, "rev-vdW-DF2": 1.91}, "methods_on_the_sign": "they agree", "bonds_cut": {"Al–Al": 3, "Al–H": 8}, "net_bonds_gained_by_the_rest": {"Al–Al": 2, "Al–H": 1}, "its_ligands": "It had 3 of its 3 ligands, but by the net change it left 1 of those behind, and took 1 from other atoms.", "atoms_tried": 4, "largest_move_of_the_rest_Å": 3.59}], "from_the_starting_surface": [{"leaves_as": "Al(g)", "its_unpaired_electrons_in_r²SCAN+rVV10": 1, "energy_eV": {"r²SCAN+rVV10": 3.92, "RPBE": 3.27, "rev-vdW-DF2": 3.48}, "methods_on_the_sign": "they agree", "bonds_cut": {"Al–Al": 7}, "atoms_tried": 3, "largest_move_of_the_rest_Å": 0.09}]}, "the_modified_layer": {"about": "All in r²SCAN+rVV10, as means over each group. For the surface's own atoms, two numbers are the values before and after the modification. Bonds are judged by distance. A back bond joins two of the starting surface's atoms, other than H and terminal groups, and counts as broken once it's 25% longer or another atom has gone into it. ICOHP (more negative for a stronger covalent bond, and not a bond energy) and the bond order ICOBI come from our DFT code's own, still provisional projection, and compare only between bonds of the same elements. Bader's charges are left out where their basins are in doubt. Löwdin's depend on the projection, and show only trends.", "added_atoms": [{"atoms": "14 H, bonded to 2 Al", "height_over_those_Å": 0.69, "Bader_charge_e": -0.8, "Löwdin_charge_e": -0.19, "H–Al": {"length_Å": 1.775, "range_Å": [1.68, 1.93], "ICOHP_eV": -3.23, "ICOBI": 0.41}}, {"atoms": "8 H, bonded to 2 Al, with at least one of those over 0.6 Å above it", "height_over_those_Å": 0.0, "Bader_charge_e": -0.84, "Löwdin_charge_e": -0.18, "H–Al": {"length_Å": 1.749, "range_Å": [1.68, 1.8], "ICOHP_eV": -3.18, "ICOBI": 0.41}}, {"atoms": "2 H, bonded to 3 Al, with at least one of those over 0.6 Å above it", "height_over_those_Å": -0.84, "Bader_charge_e": -0.84, "Löwdin_charge_e": -0.18, "H–Al": {"length_Å": 1.901, "range_Å": [1.86, 1.96], "ICOHP_eV": -1.97, "ICOBI": 0.25}}], "lowest_and_highest_added_atom_over_the_starting_top_Å": [0.24, 3.65], "mean_distance_to_the_nearest_like_added_atom_Å": {"H": 2.32}, "the_surface's_atoms": [{"atoms": "6 Al, bonded to 1 H of the added atoms", "rise_Å": -0.12, "Bader_charge_e": [0.07, 0.28], "change_of_Löwdin_charge_e": 0.11, "back_bonds_an_atom": {"before": 11.0, "kept": 7.3, "broken": 3.7}, "kept_back_bonds": {"to": "Al", "length_Å": [2.835, 2.784], "ICOHP_eV": [-1.66, -2.13], "ICOBI": [0.23, 0.324]}}, {"atoms": "2 Al, bonded to 4 H of the added atoms", "rise_Å": 0.95, "Bader_charge_e": [-0.07, 1.23], "change_of_Löwdin_charge_e": 0.44, "back_bonds_an_atom": {"before": 7.0, "kept": 2.0, "broken": 5.0}, "kept_back_bonds": {"to": "Al", "length_Å": [2.777, 2.741], "ICOHP_eV": [-2.09, -2.7], "ICOBI": [0.334, 0.48]}}, {"atoms": "2 Al, bonded to 6 H of the added atoms", "rise_Å": 1.4, "Bader_charge_e": [-0.07, 2.34], "change_of_Löwdin_charge_e": 0.64, "back_bonds_an_atom": {"before": 7.0, "kept": 0.0, "broken": 7.0, "new": {"Al": 2.0}}}, {"atoms": "4 lifted Al, bonded to 6 H of the added atoms", "rise_Å": 2.52, "Bader_charge_e": [-0.07, 2.36], "change_of_Löwdin_charge_e": 0.63, "back_bonds_an_atom": {"before": 7.0, "kept": 2.0, "broken": 5.0, "new": {"Al": 1.0}}, "kept_back_bonds": {"to": "Al", "length_Å": [2.82, 2.82], "ICOHP_eV": [-2.69, -1.14], "ICOBI": [0.472, 0.207]}}], "broken_back_bonds_in_the_cell": 40}, "levels_eV": {"work_function_before_and_after": {"r²SCAN+rVV10": [4.18, 3.32], "RPBE": [4.03, 3.32], "rev-vdW-DF2": [4.26, 3.56]}, "its_change": {"r²SCAN+rVV10": -0.86, "RPBE": -0.71, "rev-vdW-DF2": -0.69}}, "other_structures": {"others_that_r²SCAN+rVV10_relaxed_to_within_0.01_to_0.2_eV_a_cell": 4, "some_with_other_sites_or_bonds (which needn't be the next lowest)": [{"r²SCAN+rVV10_energy_above_this_one_eV_a_cell": 4.18, "added_atoms": "16 H bonded to 3 Al; 8 H bonded to 1 Al. Broken bonds of the surface's own: 16."}]}, "structure": {"about": "Relaxed in r²SCAN+rVV10, in Cartesian Å, and without its 40 deepest atoms.", "cell": [[11.281, 0.0, 0.0], [0.0, 7.977, 0.0], [0.0, 0.0, 29.0]], "added": ["H 0.31 7.97 15.46", "H 5.96 7.97 15.46", "H 8.76 7.94 15.36", "H 3.12 7.94 15.36", "H 1.90 6.11 14.48", "H 7.54 6.11 14.48", "H 4.33 6.12 14.38", "H 9.97 6.12 14.38", "H 1.97 1.50 13.96", "H 7.61 1.50 13.96", "H 4.34 1.47 13.94", "H 9.98 1.47 13.94", "H 3.07 3.91 13.54", "H 8.71 3.91 13.54", "H 0.32 7.66 13.22", "H 5.97 7.66 13.22", "H 8.71 7.53 13.11", "H 3.07 7.53 13.11", "H 1.72 5.61 12.13", "H 7.36 5.61 12.13", "H 1.46 2.56 12.08", "H 7.10 2.56 12.07", "H 9.88 5.61 12.05", "H 4.24 5.61 12.05"], "others": ["Al 1.69 7.83 14.34", "Al 7.33 7.83 14.34", "Al 10.22 7.83 14.33", "Al 4.58 7.83 14.33", "Al 3.03 5.65 13.21", "Al 8.67 5.65 13.21", "Al 3.06 2.31 12.76", "Al 8.70 2.31 12.76", "Al 9.90 2.03 10.47", "Al 4.26 2.03 10.47", "Al 1.41 2.07 10.41", "Al 7.05 2.07 10.41", "Al 1.45 5.92 10.37", "Al 7.09 5.92 10.37", "Al 9.93 5.94 10.32", "Al 4.29 5.94 10.32", "Al 8.46 0.01 9.18", "Al 2.82 0.01 9.18", "Al 0.02 0.02 9.16", "Al 5.66 0.02 9.16", "Al 8.48 3.97 9.05", "Al 2.84 3.97 9.05", "Al 0.02 3.98 9.03", "Al 5.66 3.98 9.03"]}, "run_times": ["r²SCAN+rVV10 relaxation of the starting surface in our DFT code, with other functionals' single points (64 atoms): 290 s on 16 vCPUs (AMD EPYC).", "r²SCAN+rVV10 relaxations of a gas in our DFT code, with other functionals' single points, 4 runs (1 to 4 atoms): 29 to 1,029 s each on 8 vCPUs (AMD EPYC).", "relaxations with the treatment undone, on the learned potential PET-MAD-S (1.6): 22 s on 32 vCPUs (AMD EPYC).", "r²SCAN+rVV10 relaxations of the surfaces that products leave behind, in our DFT code, with other functionals' single points, 2 runs (63 to 87 atoms): 539 to 2,149 s each on 32 vCPUs (AMD EPYC, Intel Xeon).", "basin hopping on the learned potentials PET-MAD-XS and PET-MAD-S (1.6), 2 runs (88 atoms): 1,417 to 2,058 s each on 16 vCPUs (AMD EPYC, Intel Xeon).", "random changes to structures, with no calculation: 8 s on 4 vCPUs (AMD EPYC).", "relaxations with a learned potential, and not DFT, 2 runs (88 atoms): 1 to 36 s each on one shared H100.", "r²SCAN+rVV10 relaxations of a coverage's candidates in our DFT code, with other functionals' single points (88 atoms): 2,423 s on 32 vCPUs (Intel Xeon)."]}